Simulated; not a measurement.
{"formula": "Na6Zn(SO4)4·2H2O", "space_group": "P-1", "property": "band gap", "method": {"name": "HSE06, without phonons or spin–orbit coupling, but for the values that name the coupling", "program": "dft"}, "notes": ["HSE06's band edges were sought on its k-mesh, at points where the ground state's bands lie at or near their edges, and where its own levels pointed to a narrower gap. So a place that symmetry doesn't fix is usually taken from those bands, and is only rough.", "Coordinates of k are in the reciprocal axes of the conventional cell."], "structure": {"cell": {"a": 6.033, "b": 6.759, "c": 10.076, "alpha": 109.38, "beta": 92.99, "gamma": 104.84}, "sites": [["Na", "2i", 0.0468, 0.4569, 0.6697], ["Na", "2i", 0.389, 0.1997, 0.4617], ["Na", "2i", 0.4424, 0.8128, 0.1044], ["Zn", "1a", 0, 0, 0], ["H", "2i", 0.0118, 0.2485, 0.8672], ["H", "2i", 0.0806, 0.3894, 0.0339], ["S", "2i", 0.123, 0.9415, 0.6746], ["S", "2i", 0.4445, 0.4058, 0.1996], ["O", "2i", 0.0152, 0.2773, 0.4236], ["O", "2i", 0.0141, 0.9017, 0.316], ["O", "2i", 0.0361, 0.734, 0.0388], ["O", "2i", 0.1744, 0.9307, 0.8189], ["O", "2i", 0.2655, 0.5211, 0.1967], ["O", "2i", 0.335, 0.1642, 0.1228], ["O", "2i", 0.348, 0.0146, 0.6279], ["O", "2i", 0.365, 0.5172, 0.8735], ["O", "2i", 0.4635, 0.5531, 0.6522]], "relaxed_in": "r²SCAN", "starting_structure": "a calculated one from the Materials Project"}, "values": {"band_gap_eV": 7.05, "gap_type": "indirect, but nearly direct", "valence_top_at": "near k = (−0.01, 0.11, 0.06)", "conduction_bottom_at": "Γ", "least_direct_gap_eV": 7.07, "least_direct_gap_at": "Γ", "band_gap_with_spin_orbit_eV": 7.05}, "ground_state": {"method": "r²SCAN", "program": "dft", "energy_above_hull_meV_per_atom": 0, "band_gap_eV": 5.83, "magnetic_order": "none"}, "notes_on_the_results": {"notes": ["At their nearest, the two edges' k-points lie 0.13 Å⁻¹ apart.", "Spin–orbit coupling doesn't change the gap in r²SCAN on this structure, and so is taken not to change HSE06's."], "on_the_method": {"known_error": "In our tests on 19 crystals other than halides to which it gave over 6 eV, HSE06 missed the measured gap, mostly an edge of absorption, by 0.65 eV on average, and was usually too narrow."}}, "run_times": {"this_property": ["HSE06 single point with band energies (33 atoms, 18 k-points, bands at 7 k-points): 59 s on 16 vCPUs (AMD EPYC).", "r²SCAN+SOC single point with band energies (33 atoms, 24 k-points, with a search for the band edges over many further k-points): 23 s on 16 vCPUs (AMD EPYC).", "Together these used 22 vCPU-minutes.", "Of these, the runs added for a study of the band edges with spin–orbit coupling (methods run: r²SCAN+SOC) used 6.1 vCPU-minutes.", "A calculation may also rest on runs that weren't added for it."]}}